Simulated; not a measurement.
{"formula": "TiPt2Ga2", "space_group": "Pmmn", "property": "optical response and colour of a metal", "method": {"name": "r²SCAN", "program": "dft", "known_error": "In our tests on 21 metals, its reflectance near 633 nm missed the measured one by 4 percentage points in the median, but by 19 to 28 in copper, TiN and AuAl₂, and in an earlier test by 38 in VN."}, "notes": ["The spectrum is that of independent particles, without local fields or spin–orbit coupling. The free electrons' damping isn't calculated, but taken as 0.1 eV. The transitions between bands are smeared by 0.1 eV, and their lifetimes, which would smooth peaks and dips, are left out.", "A reflectance is a flat surface's at normal incidence, and the colour is that of its mirror reflection in daylight. They and ε are means over polarisations. The film is free-standing and has that mean ε, and the sunlight is AM1.5G. The sphere is far smaller than the wavelength, and a value for a range is a mean over photon energy. The dip is the lowest clear local minimum from 390 to 750 nm, and its place is only rough.", "The lowest plasmon is taken as the first energy at which ε₁ rises through zero with an ε₂ under 2, or under 5 if that zero is sharp. The strongest peak of energy loss can lie far higher. Over 8 eV ε₁ often grazes zero, so the plasmon can be many eV wide, and another zero could have counted. Its energy hasn't been tested against measurement."], "structure": {"origin_choice": 2, "cell": {"a": 4.251, "b": 4.265, "c": 9.211}, "sites": [["Ti", "2a", 0.25, 0.25, 0.1846], ["Pt", "2b", 0.25, 0.75, 0.3387], ["Pt", "2b", 0.25, 0.75, 0.9756], ["Ga", "2a", 0.25, 0.25, 0.5035], ["Ga", "2a", 0.25, 0.25, 0.8186]], "relaxed_in": "r²SCAN", "starting_structure": "a calculated one from the Alexandria database"}, "values": {"unscreened_plasma_energy_of_free_electrons_eV": 3.67, "least_unscreened_plasma_energy_over_polarisations_eV": 1.75, "polarisation_of_plasmon_and_onset": "along a", "lowest_plasmon_eV": 15.06, "interband_onset_eV": null, "reflectance_percent": {"450 nm": 50, "550 nm": 55, "633 nm": 50, "650 nm": 51}, "permittivity_at_633_nm": {"ε1": 5.2, "ε2": 22}, "dip_in_reflectance": {"wavelength_nm": 620, "reflectance_percent": 50}, "interband_ε2": {"0.5 eV": 41, "0.75 eV": 40, "1 eV": 31, "1.25 eV": 24, "1.5 eV": 25, "2 eV": 21, "3 eV": 16, "5 eV": 9.8}, "colour_CIELAB": {"L*": 78, "a*": -5, "b*": 3, "C*": 6}, "sunlight_absorbed_by_an_opaque_piece_percent": 45, "daylight_through_a_10_nm_film_percent": 20, "width_of_hyperbolic_range_eV": 0.0, "absorption_of_a_small_sphere_in_water_um2_per_um3": {"400 to 700 nm": 12, "700 to 1350 nm": 5.4}, "mean_interband_ε2_from_800_to_2500_nm": 32}, "ground_state": {"method": "r²SCAN", "program": "dft", "energy_above_hull_meV_per_atom": 39, "magnetic_order": "none"}, "notes_on_the_results": {"notes": ["The free electrons' plasma energy is 3.67 eV (4.5 along a, 4.2 along b and 1.7 along c). The plasmon is given for light polarised along a, where the crystal conducts best. That polarisation's ε₁ first rises through zero at 1.28 eV, but with an ε₂ of 14 that is too damped to count as a plasmon. The lowest zero that is sharp, or has little loss, is the plasmon at 15.06 eV.", "For light polarised along a, the ε₂ of the transitions between bands is already over 1 at 0.3 eV, the lowest energy that is looked at, so no onset is given. A clear window, in which it stays under 1 just above the plasmon, is looked for only where the plasmon lies under 5 eV.", "At 633 nm, by axis, ε is 11 + 16i along a, 5.2 + 15i along b and −0.34 + 34i along c. Depending on the polarisation, it reflects 45% along a, 44% along b and 62% along c, a contrast of 17 points by the unrounded values.", "The absorption of a small sphere of it in water has no strong, clear peak between 0.5 and 5 eV, but rises to 52 μm² per μm³ by 5 eV. The sphere's plasmon needs ε₁ near −3.5 and a small ε₂.", "From 1.95 eV to 3.00 eV, ε₁ is negative for one polarisation and positive for another, and that is the widest of several such stretches. But to count as hyperbolic it has to be larger in size than ε₂ in both, and no such range is 0.05 eV wide. Within that stretch it comes nearest at 2.32 eV, where ε is 11 + 22i along a, 6.6 + 25i along b and −9.0 + 21i along c."]}, "run_times": {"this_property": ["r²SCAN single point with independent-particle optics (10 atoms, 360 k-points, 180-point k-mesh for the optics, 156 bands, k·p interpolation between the k-points): 2.0 min on 4 vCPUs (AMD EPYC)."]}}